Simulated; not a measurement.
{"film": "amorphous In–Zn oxide (In:Zn = 2:1)", "defect": "an oxygen vacancy", "method": "Plane-wave PAW DFT in VASP 6.6.1, with the potentials In_d, Ga_d_GW, Zn, O and H, at 450 eV, in a periodic amorphous cell of about 72 metal atoms, made self-consistent at the one k-point (¼, ¼, ¼). Each run begins with a rough one in PBEsol, which in a charged cell gives a BRMIX warning, as it starts from neutral atoms. Every run is a single point at a structure that r²SCAN relaxed in our DFT code, in a cell that a learned potential had quenched. A defect's structure is a minimum from a search about one site. It needn't be the lowest there, nor its charge the stable one. The cell has one defect for about 100 O, and a uniform background cancels any charge. Its O are matched to the perfect film's by the least movement, which also names any vacant site, and a distance from the defect is from the nearest of that site and its H. r²SCAN and LAK are meta-GGAs, and HSE06 is a screened hybrid. A shift is a core electron's binding energy, as XPS sees it, less its element's mean in the perfect cell. An initial-state shift has no hole, and is that of the depth of r²SCAN's 1s level, for the metals too. A shift with the hole comes from the cost in total energy of taking an electron from one atom's O 1s, In 3d, Ga 2p or Zn 2p shell and out of the cell, while the valence electrons relax, without spin, and the atoms and the other core electrons are held. That cost less the 1s level's depth is set against its mean over eight O, or two atoms of that metal, drawn at random from the perfect cell, and the difference is added to the initial-state shift. A defect's cell is aligned with the perfect one on the levels of the half of the atoms that lie furthest from the defect. The atoms described are any hydroxyl's O, the nearest metal to any H on metal and, where electrons are trapped, the nearby metal or pair of metals whose spheres gain most s electrons in r²SCAN. Beside an H, those must also match the metals that hold the electrons in our DFT code. If that leaves no O or no metal, the most changed one is added, which is that within 4 Å whose 1s level the defect moves most, up or down. In, Ga and Zn count as bonded to O within 2.65, 2.35 and 2.5 Å, and to H within 2.45, 2.2 and 2.25, and H to O within 1.3.", "film's_making": "The film is modelled by 8 cubic, periodic and stoichiometric cells of 168 atoms, with no surface and no hydrogen of their own. A learned potential cooled each from a melt, at 30 K/ps from 1,900 to 700 K, at no pressure. Most compositions were cooled more slowly, but those like this one then tend to crystallise. r²SCAN relaxed the cells to zero pressure, though a cube keeps a shear stress of about 1 GPa, and aged them: it put a vacancy (neutral, and +2) or a proton at each O, or a hydride beside each metal atom, relaxed, undid that and relaxed again, and kept any form that was over 0.04 eV lower with no O–O or metal–metal bond. A wider search can still find lower ones. A sputtered or ALD film isn't made so, and its structure may differ.", "known_errors": "An initial-state shift can have the wrong sign beside a defect: in our first 450 or so defects, r²SCAN's hole added 0.4 to 1.0 eV at a hydroxyl, and took 0.3 to 1.0 eV from a metal with trapped electrons, 0.2 ± 0.1 from a hydride's metal and 0.1 ± 0.2 from an O beside a vacancy. Beside a charged defect that was alone, with no free carriers, the shifts would be roughly 0.2 eV higher for each positive charge and lower for each negative one, which can be 100% of them, and that isn't added. The few drawn atoms leave the zero of the shifts with a hole unsure by about 0.04 eV, or 8% of a shift of 0.5 eV. In five defects' cells, a cutoff of 600 eV or four k-points moved r²SCAN's shifts by at most 0.01 eV, or 2% of their mean size. Between gases, such shifts were within about 5% of those of PySCF with all electrons, though each metal had only two or three gases. No larger cell was tried, and no second code has repeated a film.", "lab_check": "Against hydroxyls' measured O 1s shifts in eight crystalline hydroxides and oxyhydroxides, r²SCAN's were 14% (0.16 eV) off on average, mostly too small, which passes our bar of 25%. LAK's and HSE06's were 12% off. In amorphous InGaZnO₄, ZnGa₂O₄ and ZnAl₂O₄, seven separations of O 1s from a metal's line, less the same in that metal's own oxide, were 92% (0.23 eV) off in r²SCAN, which misses that bar, though the sources themselves scatter by 0.1 to 0.3 eV. The shifts of metal–metal bonds in GaSe and InSe had the right sign and were 33% too small, but are too few for a test. No shift at a vacancy or a hydride was checked.", "series": "XPS shifts: oxygen vacancies in amorphous In–Zn oxide (In:Zn = 2:1)", "cell": {"name": "cell 1, site 127", "atoms_with_no_defect": "In48 Zn24 O96", "side_Å": 13.05, "film's_density_g/cm³": 6.48}, "charge": "+2", "metals_about_the_vacant_site_in_the_perfect_film": "In3Zn", "atoms_within_4_Å_of_the_defect_or_described_below,_by_their_numbers_in_this_cell,_xyz_in_Å": "the vacant site: 0.00 0.00 0.00; O 140: -1.28 1.18 0.99; In 9: 0.05 -0.42 2.03; In 44: 0.34 2.16 0.06; Zn 68: 1.28 -0.39 -1.81; O 103: -0.51 -1.22 -1.92; O 142: 1.80 1.24 -1.01; O 76: -1.38 -1.72 1.26; In 4: -2.23 -1.42 -0.72; O 125: 0.82 1.69 2.23; O 120: -1.41 2.55 -1.38; Zn 61: -2.80 1.61 -0.09; O 82: 1.93 -0.93 2.57; O 114: -3.58 -0.26 0.29; O 149: 2.76 -1.72 -1.71; O 115: -1.42 0.02 3.48; In 2: -1.23 2.24 2.92; Zn 65: 1.96 -3.30 -1.05", "about_this_form": ["A wider search in r²SCAN has since found a lower form at this site and charge.", "The film doesn't go back once this defect is undone, so its changes include a lasting rearrangement."], "atoms": [{"line": "O 1s of atom 103", "is": "the most changed O within 4 Å", "neighbours_(and_how_many_O_each_metal_has)": "Zn at 1.97 Å (4 O), In at 2.11 Å (4 O), In at 2.17 Å (6 O)", "from_the_defect_Å": 2.33, "in_the_perfect_film": "Zn at 2.03 Å (4 O), Zn at 2.10 Å (5 O), In at 2.10 Å (5 O), In at 2.10 Å (6 O)", "moved_from_there_Å": 0.35, "initial-state_shift_in_r²SCAN_eV": 0.28, "of_which_the_change_from_the_perfect_film_eV": 0.5, "shift_with_the_hole_eV": {"r²SCAN": 0.13, "LAK": 0.15, "HSE06": 0.14}}, {"line": "Zn 2p of atom 68", "is": "the most changed metal within 4 Å", "neighbours": "O at 1.90, 1.97, 1.99 and 2.02 Å; nearest metal Zn at 2.78 Å", "from_the_defect_Å": 2.25, "in_the_perfect_film": "O at 1.92, 2.05, 2.08, 2.10 and 2.11 Å; nearest metal Zn at 2.97 Å", "moved_from_there_Å": 0.2, "initial-state_shift_in_r²SCAN_eV": -0.09, "of_which_the_change_from_the_perfect_film_eV": 0.53, "shift_with_the_hole_eV": {"r²SCAN": -0.2, "LAK": -0.23, "HSE06": -0.18}}], "other_atoms_within_4_Å": {"columns": "the atom (and its neighbours), its distance from the defect in Å, its initial-state shift in r²SCAN, and the change in that from the perfect film, in eV", "rows": ["O 140 (In3Zn) 2.00 0.15 0.50", "In 9 (5 O) 2.07 0.31 0.37", "In 44 (5 O, was 6 O) 2.18 0.03 0.36", "O 142 (In2Zn, was In2Zn2) 2.41 0.05 0.20", "O 76 (In4) 2.54 0.30 0.32", "In 4 (4 O, was 5 O) 2.74 0.47 0.52", "O 125 (In4) 2.91 -0.03 -0.04", "O 120 (InZn3) 3.22 0.25 0.18", "Zn 61 (4 O) 3.23 0.38 0.46", "O 82 (In3) 3.35 -0.17 0.07", "O 114 (In2Zn) 3.60 0.31 0.20", "O 149 (InZn3, was InZn2) 3.68 -0.07 0.34", "O 115 (In3Zn) 3.76 0.33 -0.21", "In 2 (6 O, was 5 O) 3.88 0.28 0.07", "Zn 65 (4 O) 3.98 -0.01 0.08"]}, "initial-state_shifts_in_r²SCAN_of_the_cell's_95_O": {"mean_change_from_the_perfect_film_of_the_10_within_4_Å_eV": 0.2, "greatest_eV": {"here": 0.83, "at_the_same_sites_in_the_perfect_film": 0.78}, "number_over_+0.8_eV": {"here": 1, "at_the_same_sites_in_the_perfect_film": 0}}, "rough_addition_to_the_shifts_beside_the_defect_if_it_were_alone,_with_no_background_or_free_carriers,_as_a_point_charge_in_the_film's_calculated_static_permittivity_eV": 0.36, "mean_seconds_for_one_hole_on_16_vCPUs,_with_the_last_two_starting_from_r²SCAN's_orbitals": {"the start in PBEsol": 248, "r²SCAN": 664, "LAK": 658, "HSE06": 2489}, "run_times": ["r²SCAN ground state, with core levels and field gradients, in VASP, 2 runs (167 to 168 atoms): 631 to 677 s each on 16 vCPUs (AMD EPYC, Intel Xeon).", "single points with a core hole in r²SCAN, then LAK, then HSE06, in VASP, 2 runs (167 atoms): 3,657 to 4,463 s each on 16 vCPUs (AMD EPYC, Intel Xeon).", "LAK ground state, with core levels and field gradients, in VASP (167 atoms): 994 s on 16 vCPUs (Intel Xeon).", "HSE06 ground state, with core levels and field gradients, in VASP (167 atoms): 3,744 s on 16 vCPUs (AMD EPYC)."]}